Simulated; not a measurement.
{"formula": "RhAsS", "space_group": "P2_13", "property": "effective masses", "method": {"name": "r²SCAN without spin–orbit coupling or phonons, as the bare bands' conductivity masses, averaged over each edge's carriers at 300 K", "program": "The DFT code and BoltzTraP2 26.3.1", "known_error": "We have no test on the edges of a gap that may lie between d levels, whose masses depend strongly on the functional."}, "notes": ["The distance to the next band is the least at one k-point, among the states within 0.1 eV of the edge.", "Coordinates of k are in the reciprocal axes of the conventional cell.", "The remaining notes are on the crystal's structure and ground state.", "The gap in r²SCAN is typically 20 to 30% too narrow, by our tests."], "values": {"electron_mass_mₑ": 1.4, "electron_density_of_states_mass_mₑ": 6.3, "effective_density_of_conduction_states_at_300_K_per_cm3": 3.9e+20, "conduction_bottom_at": "near k = (0.45, 0.45, 0.45)", "distance_to_the_next_conduction_band_eV": 0.0, "hole_mass_mₑ": 0.47, "hole_density_of_states_mass_mₑ": 2.5, "effective_density_of_valence_states_at_300_K_per_cm3": 9.9e+19, "valence_top_at": "near k = (0.4, 0.4, 0)", "distance_to_the_next_valence_band_eV": 0.0}, "structure": {"cell": {"a": 5.808}, "sites": [["Rh", "4a", 0.2526, 0.2526, 0.2526], ["As", "4a", 0.6347, 0.6347, 0.6347], ["S", "4a", 0.8628, 0.8628, 0.8628]], "relaxed_in": "r²SCAN", "starting_structure": "a calculated one from the Materials Project"}, "ground_state": {"method": "r²SCAN", "program": "dft", "energy_above_hull_meV_per_atom": 7, "magnetic_order": "none"}, "notes_on_the_results": {"notes": ["The remaining notes are on the crystal's structure and ground state.", "The crystal lies 7 meV per atom above another structure of this formula, one built by analogy with a form of CoAsS, in space group Pca2_1."]}, "run_times": {"this_property": ["r²SCAN single point with band energies, 2 runs (12 atoms, 54 k-points): 8 s (bands at 2 k-points) and 14 s (bands at 22 k-points) on 4 vCPUs (AMD EPYC).", "r²SCAN single point with band energies, 5 runs (12 atoms, 54 k-points): from 15 s (bands at 139 k-points) to 28 s (bands at 320 k-points) on 16 vCPUs (AMD EPYC), summing to 1.8 min.", "BoltzTraP2, band interpolation and Boltzmann transport (12 atoms, 8 bands, 624 irreducible k-points): 18 s on 4 vCPUs (AMD EPYC).", "Together these used 32 vCPU-minutes."]}}